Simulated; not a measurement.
{"title": "First ligand exchange, on hydroxylated monoclinic HfO₂(-111), with 2.3 terminal OH and 2.3 bridging OH per nm²: BH₃ monomer binds at O–H and loses H as H₂", "sort": "first ligand exchange", "process": "Steps of this sort occur in a precursor's half-cycle of atomic layer deposition. These molecules and this surface are one of many combinations that were calculated for comparison, and need not be a working process.", "equation": "O–H* + BH₃ → O–BH₂* + H₂", "notation": "A star marks what is bound to the surface. BH₃ arrives as a monomer. Such compounds can form dimers or chains, and the energies leave out what it takes to part those.", "surface": "hydroxylated monoclinic HfO₂(-111), with 2.3 terminal OH and 2.3 bridging OH per nm²", "molecules": ["BH₃, borane", "H₂, hydrogen"], "series": [{"series": "on several surfaces: BH₃ monomer binds at X–H and loses H as H₂", "what_changes": "the surface", "here": "hydroxylated monoclinic HfO₂(-111), with 2.3 terminal OH and 2.3 bridging OH per nm²"}, {"series": "on hydroxylated monoclinic HfO₂(-111), with 2.3 terminal OH and 2.3 bridging OH per nm²: BL₃ binds at O–H and loses L as HL", "what_changes": "the ligand L", "here": "H (monomer)"}], "method": {"slab": "The slab was cut from the bulk crystal, with 3 trilayers, of which the lowest is held. Water was split on it, at places that were sought with the learned potential PET-MAD and ranked in r²SCAN+rVV10. Its back has the same ending, which is held too. The cell has r²SCAN+rVV10's own lattice constants. A terminal OH can lean over to bridge two Hf at almost no change of energy, so an adsorbate can move it. On the like face of ZrO₂ every OH is bridging. For this record DFT relaxed all but the 45 held atoms of the slab's 126 (Hf₃₆H₁₂O₇₈), in a periodic cell of 11.87 by 12.09 Å at 114° (1.31 nm²) that is 25 Å high. Any DFT that went into making the slab beforehand, as for its lattice constants, was done in our DFT code, another plane-wave PAW code.", "dft": "Plane-wave PAW DFT in VASP 6.6.1, with a cutoff of 500 eV, the Γ point alone, Gaussian smearing of 0.01 eV and a dipole correction. Each gas is one molecule in a box, at the same cutoff. The PAW datasets are VASP's B_GW, H_GW, Hf_sv_GW and O_GW_new, whose projectors are applied in real space on slabs. Structures were converged on r²SCAN+rVV10's own forces, to 0.03 eV/Å unless a doubt says otherwise, by our optimiser, in which a learned potential only chooses the next point. Each energy is then a single point from a fresh start, with its total moment held at a whole number. Where a closed shell on a slab had orbitals that polarise easily, or a narrow gap, a start with opposed moments was tried too, and a triplet if that won, if the gap was narrow or, in r²SCAN+rVV10, if one atom had filled and empty levels close together. A molecule with a small gap was tried at other total moments. Other methods began from r²SCAN+rVV10's moments, and on a slab kept an open shell's total. The lowest state is given, and that search can miss a lower one. The values in HSE06-D3(BJ), rev-vdW-DF2 and RPBE are such single points on r²SCAN+rVV10's structures, and not those methods' own minima or saddles. RPBE has no dispersion term, so can put a state that dispersion binds, as it does a large adsorbed molecule, far too high. Short launches in RPBE start each run, seed its spins, and print the charges of r²SCAN+rVV10's orbitals, which they then hold still. Their energies and forces, of which VASP can warn, aren't used.", "search": "Paths were searched with the potential PET-MAD (PET-MAD-S 1.6, learned from r²SCAN without spin), with D3(BJ) added. From 16 choices of reacting atoms it relaxed 224 poses with the bonds half made, tried to climb from 32 of them to saddles, and drove the bonds from 20 other starts, and found 35 paths, repeats included. The choices were of these sorts: at an OH bonded to one Hf, with that group's own hydrogen; at an OH bonded to two Hf, with that group's own hydrogen; at an OH bonded to two Hf, with the proton of a neighbour, an OH bonded to one Hf; at an OH bonded to one Hf, with the proton of a neighbour, an OH bonded to two Hf; at an O atom bonded to three Hf, with the proton of a neighbour, an OH bonded to two Hf; at an O atom bonded to three Hf, with the proton of a neighbour, an OH bonded to one Hf. A second learned potential made 177 further searches for saddles and relaxed 200 poses of the adsorbed gas. The path that is given began as the second potential's proposal. 3 of the lowest paths were then tried in DFT. The record gives one that runs downhill from the gas if there is one, and otherwise the lowest, preferring those without side reactions. Each saddle has a negative curvature in DFT, and was followed down on both sides. A lower path, or another reaction altogether, may exist. Any barrier between the gas and the path's start wasn't searched for in DFT.", "zero_point_terms": "They are harmonic, from the vibrations of 11 atoms at and around the reacting bonds, with all the others held. Each is for r²SCAN+rVV10's own states, and needn't suit a method whose value is between others. DFT's are from central differences of 0.03 Å, which soften the turning of an X–H, so that a free H₂'s or HF's reads up to about 200i cm⁻¹. "}, "known_errors": ["This sort of step missed our check against measurements. Against 4 measured apparent activation energies, of silanes with silica's OH and of water with Al–CH₃, with zero-point terms added, r²SCAN+rVV10 was off by 0.27 eV on average (31% of their mean size), and too low in 2. On the same structures the error was 0.26 eV (30%) in HSE06-D3(BJ), 0.28 eV (33%) in rev-vdW-DF2, 0.48 eV (56%) in RPBE. Of 5 differences over 0.3 eV between those cases, r²SCAN+rVV10 had the right sign in 3, and was off by 0.45 eV (55%) on average. One reference was measured in supercritical CO₂, and one is our slope through two measured rates. No barrier of a metal precursor, or on a nitride, was checked. As a rough test of energies, one molecule's ligand exchanges in r²SCAN+rVV10 released this share of a whole cycle's measured heat, which includes the film's condensation: 72% for Al₂O₃. These checks, and any counts of repeated searches, are from calculations in our DFT code, another code. On our DFT code's structures for 81 cases, VASP's barriers and energies differed from that code's by a mean 0.016 eV in r²SCAN+rVV10 (1.4% of their mean size), by 0.009 eV or less in HSE06-D3(BJ) and RPBE (under 1%), and by 0.031 eV in rev-vdW-DF2 (3%). In the 38 quickest of 64 cases that were repeated whole, r²SCAN+rVV10's values differed by a median 0.013 eV (1%). But three of those searches ended with another path or site, and had values up to fourfold, or 1.5 eV, apart.", "In 97 random steps of this kind, searched with one potential, a second search with twice the tries found a path more than 0.1 eV lower, or one with no barrier, in 16, where barriers averaged 0.9 eV. Three slower ones hadn't ended, and neither search can find a mechanism that wasn't among its routes.", "In our DFT code, a finer k-mesh moved barriers and reaction energies by under 0.01 eV on average (under 1%), and by 0.17 eV at most.", "Energies are electronic ones, extrapolated to no smearing, with no zero-point, thermal or entropy terms and no spin–orbit coupling. They hold for this slab and coverage, and the slab's size wasn't varied for this case."], "doubts": ["Some of these results are doubtful; see the notes after them."], "reacting_bonds": {"site_and_mechanism": "at an OH bonded to two Hf, with the proton of a neighbour, an OH bonded to one Hf", "bonds_to_form": ["H124–H128", "B127–O115"], "bonds_to_break": ["O121–H124", "B127–H128"]}, "outcome": "One saddle was found on the path.", "values": [{"quantity": "barrier", "definition": "The energy of the saddle less that of the adsorbed complex. The path itself starts 0.08 eV above the latter, and no barrier between those two was calculated.", "eV": {"r²SCAN+rVV10": 0.8, "HSE06-D3(BJ)": 0.89, "rev-vdW-DF2": 0.7, "RPBE": 0.54}, "agreement": "The slab's 3 methods with dispersion span 0.19 eV, or 24% of r²SCAN+rVV10's value.", "zero_point_term_to_add_eV": {"r²SCAN+rVV10": -0.14}}, {"quantity": "saddle's energy from the gas", "definition": "The energy of the saddle less that of the reactants apart. It's negative where the saddle lies below the gas's level.", "eV": {"r²SCAN+rVV10": -1.23, "HSE06-D3(BJ)": -1.22, "rev-vdW-DF2": -1.18, "RPBE": -0.69}, "agreement": "The slab's 3 methods with dispersion agree on the sign, and span 0.05 eV, or 4% of r²SCAN+rVV10's value. RPBE, without dispersion, has the same sign as r²SCAN+rVV10.", "zero_point_term_to_add_eV": {"r²SCAN+rVV10": 0.02}}, {"quantity": "reverse barrier", "definition": "The energy of the saddle less that of the path's end.", "eV": {"r²SCAN+rVV10": 1.19, "HSE06-D3(BJ)": 1.21, "rev-vdW-DF2": 1.16, "RPBE": 0.99}, "agreement": "The slab's 3 methods with dispersion span 0.05 eV, or 4% of r²SCAN+rVV10's value.", "zero_point_term_to_add_eV": {"r²SCAN+rVV10": -0.03}}, {"quantity": "adsorption energy", "definition": "The energy of the adsorbed complex less that of the reactants apart. It's negative where the gas binds, before it reacts. Only places near the reacting sites were searched.", "eV": {"r²SCAN+rVV10": -2.03, "HSE06-D3(BJ)": -2.11, "rev-vdW-DF2": -1.88, "RPBE": -1.22}, "agreement": "The slab's 3 methods with dispersion agree on the sign, and span 0.23 eV, or 11% of r²SCAN+rVV10's value. RPBE, without dispersion, has the same sign as r²SCAN+rVV10.", "zero_point_term_to_add_eV": {"r²SCAN+rVV10": 0.16}}, {"quantity": "reaction energy", "definition": "The energy of the products apart less that of the reactants apart. It's negative where the step releases energy. The surface after was relaxed from this path's end, and may not be in its lowest form.", "eV": {"r²SCAN+rVV10": -2.21, "HSE06-D3(BJ)": -2.23, "rev-vdW-DF2": -2.19, "RPBE": -1.76}, "agreement": "The slab's 3 methods with dispersion agree on the sign, and span 0.04 eV, or 2% of r²SCAN+rVV10's value. RPBE, without dispersion, has the same sign as r²SCAN+rVV10.", "zero_point_term_to_add_eV": {"r²SCAN+rVV10": -0.05}}, {"quantity": "reaction energy before anything leaves", "definition": "The energy of the path's end less that of the reactants apart.", "eV": {"r²SCAN+rVV10": -2.42, "HSE06-D3(BJ)": -2.43, "rev-vdW-DF2": -2.34, "RPBE": -1.68}, "agreement": "The slab's 3 methods with dispersion agree on the sign, and span 0.09 eV, or 4% of r²SCAN+rVV10's value. RPBE, without dispersion, has the same sign as r²SCAN+rVV10.", "zero_point_term_to_add_eV": {"r²SCAN+rVV10": 0.05}}, {"quantity": "desorption energy of what leaves", "definition": "The energy of the products apart less that of the path's end. It includes the surface's relaxation afterwards, and no barrier to it was searched for.", "eV": {"r²SCAN+rVV10": 0.2, "HSE06-D3(BJ)": 0.2, "rev-vdW-DF2": 0.15, "RPBE": -0.08}, "agreement": "The slab's 3 methods with dispersion agree on the sign, and span 0.05 eV, or 25% of r²SCAN+rVV10's value. RPBE, without dispersion, has the opposite sign to r²SCAN+rVV10.", "zero_point_term_to_add_eV": {"r²SCAN+rVV10": -0.1}}], "rate_constants": {"about": "log₁₀ of rates in s⁻¹ over one saddle at one site, by harmonic transition-state theory. Each takes its method's energies, and r²SCAN+rVV10's quantum vibrations of the atoms that the zero-point terms cover, with those under 50 cm⁻¹ raised to that. The spread is that of the methods with dispersion. It isn't the whole error, since tunnelling, other paths, anharmonic motion and the other atoms' entropy are left out. None is given where a barrier is too low for the theory, or from a molecule that the method binds by under 3kT. They haven't been checked against measurements, and aren't rates of growth or etching.", "tables": [{"of": "From the adsorbed complex over the saddle. The molecule can desorb instead, so this doesn't rank gases by how readily they react. ", "rates": [{"celsius": 100, "log10_per_second": {"r²SCAN+rVV10": 4.3, "HSE06-D3(BJ)": 3.1, "rev-vdW-DF2": 5.7, "RPBE": 7.9}, "spread_in_decades": 2.6}, {"celsius": 200, "log10_per_second": {"r²SCAN+rVV10": 6.4, "HSE06-D3(BJ)": 5.4, "rev-vdW-DF2": 7.4, "RPBE": 9.2}, "spread_in_decades": 2.0}, {"celsius": 300, "log10_per_second": {"r²SCAN+rVV10": 7.7, "HSE06-D3(BJ)": 6.9, "rev-vdW-DF2": 8.6, "RPBE": 10.0}, "spread_in_decades": 1.7}, {"celsius": 400, "log10_per_second": {"r²SCAN+rVV10": 8.7, "HSE06-D3(BJ)": 8.0, "rev-vdW-DF2": 9.4, "RPBE": 10.6}, "spread_in_decades": 1.4}]}, {"of": "Backwards from the path's end over the saddle. The molecule can desorb instead, so this doesn't rank gases by how readily they react.", "rates": [{"celsius": 100, "log10_per_second": {"r²SCAN+rVV10": -2.9, "HSE06-D3(BJ)": -3.2, "rev-vdW-DF2": null, "RPBE": null}}]}]}, "notes": ["A separate search over sites and conformers found no product of this equation alone that lies more than 0.05 eV below this path's.", "DFT's first path began with a bond already parted or formed, and the way there raised its top to -0.23 eV from the reactants apart in r²SCAN+rVV10. It then tried the proposed paths that start whole and whose saddles lay below that. This record gives the second path. The first's last energy is -2.21 eV.", "HSE06-D3(BJ)'s exact exchange is on VASP's coarser grid (PRECFOCK = Fast). "], "states": {"about": "All of these are r²SCAN+rVV10's, unless a key names another method. An atom's number is its place in the cell, and a bonded neighbour is any atom within about 1.3 times the sum of the covalent radii, which at a saddle can be a mere contact. Energies count from the surface before the step, with any arriving gas far away. An imaginary wavenumber is from DFT's curvature along a direction that the optimiser's model gave, so its size is roughly a lower limit. Stiff vibrations are the harmonic ones above 1300 cm⁻¹, of the atoms around the reacting bonds alone. A slab's gap and edges are those of the whole thin slab at its k-points, surface states and underside included, so they aren't the material's own. Where a molecule has no bound empty level, its LUMO is a state of its box. The dipole is the whole cell's, and is positive where its positive end is on top. Bader's charges are from VASP's smooth valence density, in basins that critic2 found, and in tests lay up to 0.23 e from those of our DFT code (about 6% of Si's, and 10% of H's). ", "in_order": [{"state": "the surface before the step", "is": "a minimum", "lengths_Å": {"O121–H124": 0.96}, "stiff_vibrations_per_cm": [3116, 3812], "bonded_neighbours_Å": {"O115": "H118 1.00, Hf108 2.12, Hf92 2.16", "O121": "H124 0.96, Hf97 2.04", "H124": "O121 0.96"}, "bader_charges_e": {"O115": -1.34, "O121": -1.28, "H124": 0.61}, "gap_eV": {"r²SCAN+rVV10": 4.84, "HSE06-D3(BJ)": 5.93}, "band_edges_from_the_vacuum_eV": {"r²SCAN+rVV10": {"highest_filled": -7.02, "lowest_empty": -2.18}, "HSE06-D3(BJ)": {"highest_filled": -7.76, "lowest_empty": -1.83}}, "dipole_e_Å": 0.0}, {"state": "the arriving gas", "is": "a molecule of BH₃", "lengths_Å": {"B127–H128": 1.19}, "stiff_vibrations_per_cm": [2549, 2682, 2685], "bonded_neighbours_Å": {"B127": "H129 1.19, H130 1.19, H128 1.19", "H128": "B127 1.19"}, "bader_charges_e": {"B127": 1.86, "H128": -0.62}, "homo_lumo_gap_eV": {"r²SCAN+rVV10": 6.29, "HSE06-D3(BJ)": 7.18}}, {"state": "the adsorbed complex", "is": "a minimum off the path, the lowest that was found with the gas whole, which may lie at another site", "energy_eV": -2.03, "lengths_Å": {"B127–H128": 1.26, "B127–O114": 1.5, "B127–Hf102": 2.73}, "stiff_vibrations_per_cm": [1350, 2141, 2163, 2540, 3135, 3810], "bonded_neighbours_Å": {"Hf102": "O81 2.01, O104 2.07, O110 2.12, O96 2.14, O114 2.22, O90 2.25, H128 2.21", "O114": "B127 1.50, Hf93 2.12, Hf102 2.22, Hf107 2.30", "B127": "H129 1.20, H130 1.26, H128 1.26, O114 1.50", "H128": "B127 1.26, Hf102 2.21"}, "bader_charges_e": {"Hf102": 2.63, "O114": -1.46, "B127": 1.92, "H128": -0.62, "sum over the atoms from the gas": 0.08}, "gap_eV": {"r²SCAN+rVV10": 4.8, "HSE06-D3(BJ)": 5.92}, "dipole_e_Å": -0.15, "other_bonds_since_the_reactants": "Hf102–H128, Hf107–H130 and O114–B127 formed"}, {"state": "the path's start", "is": "a minimum", "energy_eV": -1.94, "lengths_Å": {"H124–H128": 1.45, "B127–O115": 1.46, "O121–H124": 1.0, "B127–H128": 1.24}, "other_bonds_since_the_reactants": "Hf108–H130 and H118–O121 formed, and O115–H118 parted"}, {"state": "the saddle", "is": "a saddle", "energy_eV": -1.23, "lengths_Å": {"H124–H128": 0.79, "B127–O115": 1.35, "O121–H124": 1.74, "B127–H128": 1.67}, "angles_deg": {"O121–H124–H128": 170, "B127–H128–H124": 104, "H128–B127–O115": 115}, "imaginary_wavenumber_per_cm": 247, "stiff_vibrations_per_cm": [1405, 2161, 2597, 3536, 3805], "bonded_neighbours_Å": {"O115": "B127 1.35, Hf92 2.13, Hf108 2.20", "O121": "H118 0.96, Hf97 2.02", "H124": "H128 0.79", "B127": "H129 1.20, H130 1.26, O115 1.35, Hf108 2.60", "H128": "H124 0.79"}, "bader_charges_e": {"O115": -1.49, "O121": -1.25, "H124": 0.25, "B127": 1.99, "H128": -0.21}, "gap_eV": {"r²SCAN+rVV10": 4.82, "HSE06-D3(BJ)": 5.91}, "dipole_e_Å": 0.07, "other_bonds_since_the_reactants": "Hf108–H130 and H118–O121 formed, and O115–H118 parted"}, {"state": "the path's end", "is": "a minimum", "energy_eV": -2.42, "lengths_Å": {"H124–H128": 0.75, "B127–O115": 1.44, "O121–H124": 3.23, "B127–H128": 3.26}, "stiff_vibrations_per_cm": [1357, 2012, 2497, 3790, 4217], "bonded_neighbours_Å": {"O115": "B127 1.44, Hf92 2.06, Hf108 2.13", "O121": "H118 0.96, B127 1.54, Hf97 2.20", "H124": "H128 0.75", "B127": "H129 1.21, H130 1.29, O115 1.44, O121 1.54", "H128": "H124 0.75"}, "bader_charges_e": {"O115": -1.44, "O121": -1.39, "H124": 0.01, "B127": 2.11, "H128": 0.01}, "gap_eV": {"r²SCAN+rVV10": 4.66, "HSE06-D3(BJ)": 5.7}, "dipole_e_Å": 0.03, "other_bonds_since_the_reactants": "Hf108–H130, H118–O121 and O121–B127 formed, and O115–H118 parted"}, {"state": "the surface after the step", "is": "a minimum", "lengths_Å": {"B127–O115": 1.44}, "stiff_vibrations_per_cm": [1365, 2018, 2503, 3793], "bonded_neighbours_Å": {"O115": "B127 1.44, Hf92 2.06, Hf108 2.13", "O121": "H118 0.96, B127 1.54, Hf97 2.20", "B127": "H129 1.21, H130 1.29, O115 1.44, O121 1.54"}, "bader_charges_e": {"O115": -1.44, "O121": -1.39, "B127": 2.11}, "gap_eV": {"r²SCAN+rVV10": 4.64, "HSE06-D3(BJ)": 5.68}, "band_edges_from_the_vacuum_eV": {"r²SCAN+rVV10": {"highest_filled": -6.88, "lowest_empty": -2.23}, "HSE06-D3(BJ)": {"highest_filled": -7.53, "lowest_empty": -1.85}}, "dipole_e_Å": -0.03, "other_bonds_since_the_reactants": "Hf108–H130, H118–O121 and O121–B127 formed, and O115–H118 parted"}, {"state": "the leaving gas", "is": "a molecule of H₂", "lengths_Å": {"H124–H128": 0.74}, "stiff_vibrations_per_cm": [4376], "bonded_neighbours_Å": {"H124": "H128 0.74", "H128": "H124 0.74"}, "bader_charges_e": {"H124": 0.03, "H128": -0.03}, "homo_lumo_gap_eV": {"r²SCAN+rVV10": 10.86, "HSE06-D3(BJ)": 11.46}}]}, "structures": {"about": "Positions in Å of the reacting groups and the atoms that hold them, with the vacuum along +z. The slab is periodic in its plane, so two bonded atoms may be printed a cell apart. The minima and saddles are r²SCAN+rVV10's.", "the path's start": "Hf92 7.70 5.37 14.53; Hf97 8.25 9.31 14.70; Hf108 4.99 7.16 15.12; O115 6.72 6.31 16.05; H118 9.00 8.73 17.22; O121 8.12 8.97 16.90; H124 7.46 8.34 17.30; B127 6.12 6.52 17.37; H128 6.71 7.35 18.06; H129 5.87 5.52 18.00; H130 4.98 7.10 17.16", "the saddle": "Hf92 7.75 5.35 14.49; Hf97 8.26 9.31 14.82; Hf108 4.98 7.18 15.07; O115 6.72 6.30 16.09; H118 8.97 9.11 17.28; O121 8.12 9.21 16.84; H124 7.12 8.13 17.75; B127 6.11 6.45 17.29; H128 6.76 7.64 18.27; H129 6.22 5.71 18.23; H130 5.02 7.07 17.23", "the path's end": "Hf92 7.72 5.36 14.49; Hf97 8.22 9.28 14.71; Hf108 5.01 7.15 15.12; O115 6.76 6.35 16.02; H118 8.58 8.41 17.28; O121 7.81 8.46 16.71; H124 5.69 10.84 17.25; B127 6.81 7.34 17.06; H128 5.29 10.21 17.30; H129 7.05 6.94 18.18; H130 5.63 7.85 17.07"}, "notes_on_the_results": {"doubts": ["By the path's start, O115–H118 parted too. The equation doesn't show that, and the energies include it."]}, "run_times": ["search for the step's paths with the learned potential PET-MAD and D3(BJ) (130 atoms): 4,677 s on 16 vCPUs (AMD EPYC).", "first guesses at the step's saddles with the learned potential PET-MAD and D3(BJ) (130 atoms): 392 s on 16 vCPUs (AMD EPYC).", "searches for saddles and their ends with a learned potential, and not DFT, 3 runs (130 atoms): 34 to 168 s each on one shared H100.", "turning groups about their bonds, with no energies: 2 s on 4 vCPUs (AMD EPYC).", "relaxations with a learned potential, and not DFT, 2 runs (128 to 130 atoms): 45 to 49 s each on one shared H100.", "checks of the proposed structures with the learned potential PET-MAD and D3(BJ), 2 runs (130 atoms): 41 to 376 s each on 8 vCPUs (AMD EPYC, Intel Xeon).", "r²SCAN+rVV10 relaxation in VASP, with the learned potential PET-MAD choosing the steps, 13 runs (126 to 130 atoms): 456 to 1,473 s each on 32 vCPUs (AMD EPYC, Intel Xeon).", "r²SCAN+rVV10 single point in VASP, after a rough start in RPBE, 22 runs (126 to 130 atoms): 323 to 1,383 s each on 32 vCPUs (AMD EPYC, Intel Xeon).", "r²SCAN+rVV10 relaxation of a molecule in VASP, with the learned potential PET-MAD choosing the steps, 3 runs (2 to 4 atoms): 72 to 95 s each on 8 vCPUs (AMD EPYC, Intel Xeon).", "r²SCAN+rVV10 single point of a molecule in VASP, after a rough start in RPBE, 3 runs (2 to 4 atoms): 76 to 134 s each on 8 vCPUs (AMD EPYC, Intel Xeon).", "r²SCAN+rVV10 search for saddles and their ends in VASP, with the learned potential PET-MAD choosing the steps, 4 runs (130 atoms): 5,144 to 26,924 s each on 32 vCPUs (Intel Xeon).", "search for the lowest product with the learned potential PET-MAD and D3(BJ) (130 atoms): 489 s on 16 vCPUs (Intel Xeon).", "relaxations with the learned potential PET-MAD and D3(BJ) (128 atoms): 129 s on 16 vCPUs (AMD EPYC).", "rev-vdW-DF2 single point of a molecule in VASP, after a rough start in RPBE, 3 runs (2 to 4 atoms): 36 to 61 s each on 8 vCPUs (AMD EPYC, Intel Xeon).", "RPBE single point of a molecule in VASP, after a rough start in RPBE, 3 runs (2 to 4 atoms): 16 to 26 s each on 8 vCPUs (AMD EPYC, Intel Xeon).", "HSE06-D3(BJ) single point of a molecule in VASP, after a rough start in RPBE, 3 runs (2 to 4 atoms): 19 to 22 s each on 8 vCPUs (AMD EPYC, Intel Xeon).", "rev-vdW-DF2 single point in VASP, after a rough start in RPBE, 9 runs (126 to 130 atoms): 308 to 826 s each on 16 vCPUs (AMD EPYC, Intel Xeon).", "RPBE single point in VASP, after a rough start in RPBE, 9 runs (126 to 130 atoms): 275 to 682 s each on 16 vCPUs (AMD EPYC, Intel Xeon).", "HSE06-D3(BJ) single point in VASP, after a rough start in RPBE, 9 runs (126 to 130 atoms): 1,185 to 4,677 s each on 32 vCPUs (AMD EPYC, Intel Xeon).", "r²SCAN+rVV10 force constants by finite differences in VASP, 9 runs (126 to 130 atoms): 4,349 to 8,192 s each on 32 vCPUs (AMD EPYC, Intel Xeon).", "r²SCAN+rVV10 force constants by finite differences in VASP, 3 runs (2 to 4 atoms): 256 to 562 s each on 8 vCPUs (AMD EPYC, Intel Xeon)."]}